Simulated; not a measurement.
{"material": "Hf0.5Zr0.5O2 with Ge on 6.25% of the cation sites, as a (111) film at +3% biaxial strain", "wanted": "its permittivity, stiffness and piezoelectric constants", "series": ["Hf0.5Zr0.5O2 with 2 X on cation sites, in a cell of 32 formula units, as a (111) film at +3% strain: the element X changes", "Hf0.5Zr0.5O2 with 2 Ge on cation sites, in a cell of 32 formula units, as a (111) film: the strain changes", "Fluorite oxides with 2 Ge on cation sites, in a cell of 32 formula units, as a (111) film at +3% strain: the host changes"], "method": "Plane-wave PAW DFT in our DFT code, at 0 K, in a neutral periodic cell of 32 formula units, Hf15Zr15Ge2O64, with a smooth cutoff centred at 570 eV (510 in HSE06). Structures were searched with the learned potential PET-MAD, and relaxed on the forces of r²SCAN+rVV10. The cations are in one fixed quasi-random arrangement. The search for the tetragonal phase leans against forms in which Hf and Zr lose their eighth bond, so such a form can lie lower. The film is a bulk cell with no surfaces, whose plane is held at this strain from the same composition's stress-free polar phase (positive is tensile). It can stretch and shear out of that plane. The other phases are clamped to that plane, each in the lowest of the orientations that fit it best. One that wasn't found may last in an orientation that fits less well. Values in r²SCAN, PBEsol and LDA are each relaxed again in that functional, on its own lattice. Gaps are between the last filled and the first empty level on four k-points that include Γ, after a search for lower electronic states, and HSE06's are on the r²SCAN+rVV10 structures. Optical permittivities and Born charges are by perturbation theory, on k-points that our DFT code refines. The ions' harmonic response, the stiffness and the Berry phases are by finite differences on the k-point (¼, ¼, ¼).", "definitions": "Permittivities are relative and at fixed strain, stiffnesses are at fixed field, and piezoelectric constants are the proper ones. All are those of one domain, with no part from moving walls, hopping defects or a change of phase. Axes 1, 2 and 3 are x, y and z, which lie along or near each cell's a, b and c. In the polar phase a is the long axis, and c points along the polarisation as counted from the fluorite structure. The tetragonal phase has a cell like the fluorite's, and its fourfold axis is that of its largest shift, which is usually a. d33f is along the normal of the film, with the plane across it clamped. A mean is a third of the trace. Stiffnesses are the slopes of the stress in the strained state, and C13 is that of σ3. The effective polar frequency is that at which one vibration with all the Born charges' strength would give the ions' part of the permittivity. The shifts are means along axis 3, for a field or a strain along it, and linearity is tested only there. Coordinations are Hoppe's effective ones.", "known_errors": ["Mean errors of r²SCAN+rVV10 against measurements at room temperature, with marks that were set beforehand: monoclinic and polar fluorites' static permittivity, 17% on 4 values (mark 25%); bulk yttria-stabilised zirconia's static permittivity, 21% on 4 values (mark 20%) and 44% on 1 change with doping, which misses; doped tetragonal and cubic films' static permittivity, 41% on 6 values (mark 25%), which misses; yttria-stabilised zirconia's optical permittivity, 9% on 1 value (mark 10%).", "For HfO2 and its alloys alone, the sizes were off by these amounts: static permittivity −31 to +145% (8 values).", "For ZrO2 and its alloys alone, the sizes were off by these amounts: static permittivity −11 to +27% (6 values); optical permittivity +9% (1 value).", "Laboratories differ by up to about half on these permittivities. Stiffnesses, piezoelectric constants, strained films and uncompensated vacancies weren't checked against measurements.", "Against denser k-meshes, in one or two doped cells, the semilocal permittivities, stiffnesses and e33 moved by 0.2% at most, and the shears' e by under 2%, but the one k-point splits tetragonal HfO2's two equal principal values by up to 6%.", "In 16 polar cells VASP, along our DFT code's patterns of shifts, differed on average by 2.9% in the ions' part of ε33, 3.7% in e33 and 0.6% in C33.", "In 3 doped hafnias, the standard deviation between two or three quasi-random arrangements was 0 to 2% in the monoclinic phase's mean static permittivity, 1 to 5% in the polar one's, 18 to 39% in the tetragonal one's and 7 to 43% in e33.", "In 5 doped zirconias, the standard deviation between two or three quasi-random arrangements was 0 to 1% in the monoclinic phase's mean static permittivity, 1 to 10% in the polar one's, 2 to 7% in the tetragonal one's and 3 to 32% in e33."], "doubts": ["Some of these results are doubtful; see the notes after them."], "phases": {"polar orthorhombic (Pca2₁)": {"not_found": "It distorted past our own limits for counting it as that phase, or changed its variant. It ended 0.34 Å rms from the pure polar phase, with 8 atoms over 0.7 Å from its sites, and 43% of the way to the monoclinic phase."}, "tetragonal (P4₂/nmc)": {"orientation": "It has its fourfold axis at about 55° to the film's normal.", "mean_static_permittivity": {"r²SCAN+rVV10": 31.7, "r²SCAN": 34.3, "PBEsol": 34.0, "LDA": 31.7}, "static_permittivity_normal_to_the_film": {"r²SCAN+rVV10": 25.0, "r²SCAN": 25.7, "PBEsol": 27.6, "LDA": 26.8}, "static_permittivity's_principal_values": {"r²SCAN+rVV10": [19.9, 28.1, 47.3], "r²SCAN": [20.1, 28.6, 54.2], "PBEsol": [21.4, 30.4, 50.2], "LDA": [21.0, 29.7, 44.4]}, "mean_optical_permittivity": {"r²SCAN+rVV10": 4.8, "r²SCAN": 4.78, "PBEsol": 5.23, "LDA": 5.24}, "gap_eV": {"r²SCAN+rVV10": 4.66, "r²SCAN": 4.69, "PBEsol": 4.11, "LDA": 4.11, "HSE06": 5.83}, "lattice_constants_A": {"r²SCAN+rVV10": [5.254, 5.077, 5.138], "r²SCAN": [5.276, 5.09, 5.148], "PBEsol": [5.239, 5.072, 5.133], "LDA": [5.183, 5.033, 5.095]}, "share_of_Hf_and_Zr_with_eight_bonds_of_those_that_vacancies_allow": {"r²SCAN+rVV10": 0.3, "r²SCAN": 0.3, "PBEsol": 0.3, "LDA": 0.33}, "what_explains_them_in_r²SCAN+rVV10": {"angles_deg": [91.8, 92.8, 93.1], "volume_per_cation_site_A3": 34.16, "density_g_per_cm3": 7.923, "by_element": {"Ge": {"coordination": 4.0, "bond_A": 1.795, "bader_charge_e": 2.49, "mean_born_charge_e": 3.91, "shift_against_O_pm_per_MV_per_cm": 0.6}, "Hf": {"coordination": 6.2, "bond_A": 2.119, "bader_charge_e": 2.73, "mean_born_charge_e": 5.22, "shift_against_O_pm_per_MV_per_cm": 1.38}, "Zr": {"coordination": 6.5, "bond_A": 2.15, "bader_charge_e": 2.7, "mean_born_charge_e": 5.31, "shift_against_O_pm_per_MV_per_cm": 1.42}, "O": {"coordination": 3.0, "bond_A": 2.098, "bader_charge_e": -1.35, "mean_born_charge_e": -2.59}}, "mean_stress_in_the_plane_GPa": 4.7, "anions'_mean_tetragonal_shift_along_a_b_c_A": [0.34, 0.01, 0.06], "effective_polar_frequency_per_cm": 246, "ions'_part_of_the_permittivity_33": {"linear": 31.2, "between fields of ±1 MV/cm": 31.4}}}, "monoclinic (P2₁/c)": {"orientation": "It has its long axis (when stress-free) at about 55° to the film's normal, its twofold axis at about 55° to the film's normal and the normal within its obtuse angle.", "mean_static_permittivity": {"r²SCAN+rVV10": 20.0, "r²SCAN": 20.5, "PBEsol": 21.0, "LDA": 19.9}, "static_permittivity_normal_to_the_film": {"r²SCAN+rVV10": 19.8, "r²SCAN": 20.1, "PBEsol": 20.7, "LDA": 19.7}, "static_permittivity's_principal_values": {"r²SCAN+rVV10": [16.5, 20.6, 23.0], "r²SCAN": [16.6, 21.0, 23.8], "PBEsol": [17.0, 21.8, 24.2], "LDA": [16.3, 20.7, 22.7]}, "mean_optical_permittivity": {"r²SCAN+rVV10": 4.82, "r²SCAN": 4.78, "PBEsol": 5.24, "LDA": 5.25}, "gap_eV": {"r²SCAN+rVV10": 4.06, "r²SCAN": 4.08, "PBEsol": 3.43, "LDA": 3.46, "HSE06": 5.18}, "lattice_constants_A": {"r²SCAN+rVV10": [5.171, 5.304, 4.975], "r²SCAN": [5.201, 5.308, 4.989], "PBEsol": [5.164, 5.302, 4.966], "LDA": [5.108, 5.268, 4.924]}, "what_explains_them_in_r²SCAN+rVV10": {"angles_deg": [91.0, 95.7, 91.5], "volume_per_cation_site_A3": 33.92, "density_g_per_cm3": 7.977, "by_element": {"Ge": {"coordination": 5.7, "bond_A": 1.938, "bader_charge_e": 2.5, "mean_born_charge_e": 4.45, "shift_against_O_pm_per_MV_per_cm": 0.57}, "Hf": {"coordination": 6.6, "bond_A": 2.128, "bader_charge_e": 2.72, "mean_born_charge_e": 5.18, "shift_against_O_pm_per_MV_per_cm": 0.62}, "Zr": {"coordination": 6.5, "bond_A": 2.135, "bader_charge_e": 2.68, "mean_born_charge_e": 5.27, "shift_against_O_pm_per_MV_per_cm": 0.64}, "O": {"coordination": 3.3, "bond_A": 2.115, "bader_charge_e": -1.34, "mean_born_charge_e": -2.59}}, "mean_stress_in_the_plane_GPa": 1.2, "effective_polar_frequency_per_cm": 333, "ions'_part_of_the_permittivity_33": {"linear": 16.7, "between fields of ±1 MV/cm": 16.7}}}}, "changes": {"from": "Hf0.5Zr0.5O2 with Ge on 6.25% of the cation sites, as a (111) film at 0% biaxial strain", "the tetragonal phase's static permittivity normal to the film, with its fourfold axis at about 55° to the film's normal": {"r²SCAN+rVV10": -24.3, "r²SCAN": -17.1, "PBEsol": -19.1, "LDA": -11.4, "methods_agree_on_the_sign": "yes", "note": "In at least one method the other case's tetragonal cell is far from its pure phase."}}, "r²SCAN+rVV10_structure_of_the_tetragonal_phase": {"cell_A": [[10.506, -0.19, -0.136], [-0.366, 10.146, -0.136], [-0.366, -0.19, 10.268]], "fractional_positions": {"Ge": "0.0067 0.0006 0.0123; 0.2427 0.4975 0.2374", "Hf": "0.0232 0.0083 0.5052; 0.9924 0.2455 0.7432; 0.0051 0.5188 0.4980; 0.9841 0.7728 0.2693; 0.2535 0.2550 0.5037; 0.2598 0.7392 0.4752; 0.4869 0.2625 0.2680; 0.4836 0.2653 0.7684; 0.5223 0.4995 0.0126; 0.5172 0.4982 0.5161; 0.5054 0.7428 0.2498; 0.7327 0.0024 0.7298; 0.7611 0.2369 0.9796; 0.7620 0.2356 0.4810; 0.7424 0.7581 0.9955", "Zr": "0.0036 0.2531 0.2443; 0.9945 0.5067 0.0135; 0.9908 0.7593 0.7712; 0.2531 0.9925 0.2361; 0.2455 0.9840 0.7491; 0.2427 0.2471 0.0052; 0.2258 0.4915 0.7439; 0.2642 0.7270 0.9808; 0.4932 0.0098 0.9936; 0.4868 0.0112 0.4967; 0.5067 0.7449 0.7482; 0.7319 0.9998 0.2350; 0.7567 0.4915 0.2557; 0.7604 0.4896 0.7517; 0.7404 0.7573 0.4980", "O": "0.1585 0.1392 0.1528; 0.0962 0.1568 0.3979; 0.1528 0.1308 0.6425; 0.0919 0.1004 0.9012; 0.0877 0.3579 0.0954; 0.1570 0.3985 0.3492; 0.0924 0.3710 0.6041; 0.1497 0.3416 0.8498; 0.1708 0.6032 0.1194; 0.0922 0.6489 0.3783; 0.1655 0.6226 0.6089; 0.1006 0.6085 0.8763; 0.0784 0.8921 0.1297; 0.1470 0.8909 0.3745; 0.0821 0.8800 0.6389; 0.1586 0.8516 0.8689; 0.4038 0.1383 0.1216; 0.3441 0.1217 0.3760; 0.4022 0.1468 0.6175; 0.3441 0.1255 0.8744; 0.3386 0.3860 0.1538; 0.4039 0.3631 0.4097; 0.3494 0.3876 0.6457; 0.3967 0.3735 0.9068; 0.4202 0.6442 0.0877; 0.3404 0.6188 0.3312; 0.4159 0.6506 0.5813; 0.3507 0.6296 0.8350; 0.3344 0.8890 0.0946; 0.3970 0.8672 0.3552; 0.3310 0.8968 0.5952; 0.4053 0.8790 0.8508; 0.6566 0.1169 0.0944; 0.5946 0.1217 0.3509; 0.6510 0.1173 0.5928; 0.5947 0.1249 0.8509; 0.5913 0.3838 0.1555; 0.6545 0.3776 0.3991; 0.5948 0.3844 0.6569; 0.6527 0.3793 0.8995; 0.6666 0.6243 0.1297; 0.5953 0.6218 0.3770; 0.6622 0.6238 0.6309; 0.6006 0.6277 0.8799; 0.5847 0.8730 0.1140; 0.6462 0.8720 0.3652; 0.5868 0.8764 0.6141; 0.6545 0.8783 0.8670; 0.9079 0.1089 0.0971; 0.8495 0.1336 0.3407; 0.8967 0.1092 0.6016; 0.8452 0.1352 0.8394; 0.8431 0.3598 0.1281; 0.9052 0.3790 0.3756; 0.8429 0.3494 0.6345; 0.9023 0.3769 0.8739; 0.9175 0.6083 0.1582; 0.8466 0.6260 0.3976; 0.9175 0.5992 0.6530; 0.8503 0.6305 0.8943; 0.8298 0.8505 0.1594; 0.8959 0.8775 0.4086; 0.8323 0.8487 0.6640; 0.9092 0.8798 0.9172"}}, "notes_on_the_results": {"doubts": ["In every method the tetragonal cell has distorted with the cell's own period, and only 30 to 33% of the Hf and Zr that could have eight bonds keep them. That can halve its permittivity."]}, "run_times": ["one phase's search with PET-MAD, and its r²SCAN+rVV10 relaxations in our DFT code, 3 runs (96 atoms): 207 to 269 s each on 4 vCPUs (AMD EPYC).", "one phase's search with PET-MAD, and its r²SCAN+rVV10 relaxations in our DFT code, 3 runs (96 atoms): 261 to 328 s each on 8 vCPUs (AMD EPYC).", "one phase's r²SCAN+rVV10 relaxations in our DFT code as a clamped film, with starts and steps from PET-MAD, 3 runs (96 atoms): 183 to 345 s each on 8 vCPUs (AMD EPYC).", "r²SCAN+rVV10 relaxations and responses to fields and strains, for 2 phases, in our DFT code (96 atoms): 1,568 s on 16 vCPUs (AMD EPYC).", "the phases relaxed again in r²SCAN, in our DFT code, with steps from PET-MAD (96 atoms): 132 s on 8 vCPUs (AMD EPYC).", "r²SCAN relaxations and responses to fields and strains, for 2 phases, in our DFT code (96 atoms): 1,494 s on 16 vCPUs (Intel Xeon).", "the phases relaxed again in PBEsol, in our DFT code, with steps from PET-MAD (96 atoms): 315 s on 8 vCPUs (Intel Xeon).", "PBEsol relaxations and responses to fields and strains, for 2 phases, in our DFT code (96 atoms): 544 s on 16 vCPUs (AMD EPYC).", "the phases relaxed again in LDA, in our DFT code, with steps from PET-MAD (96 atoms): 95 s on 8 vCPUs (AMD EPYC).", "LDA relaxations and responses to fields and strains, for 2 phases, in our DFT code (96 atoms): 1,046 s on 16 vCPUs (Intel Xeon Platinum 8488C).", "HSE06 single points in our DFT code, with a search for lower electronic states (96 atoms): 22 s on one H100."]}